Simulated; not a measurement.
{"series": "On surfaces of GaF₃, TiCl₄ hands one Cl to a metal atom, and leaves with one of the surface's halogen atoms", "what_changes": "the face or the site", "about": "These values are gathered from the members' own records, and the series may have further members that aren't given here. A pair of members is compared in the methods that have both. The methods disagree on it if two put it in opposite orders, each by more than any stated margin, and it's otherwise too close to tell if one is within that margin. Signs are counted likewise. A percentage is null where the mean size is within the margin. Agreement between methods doesn't show that they're right.", "quantities": [{"quantity": "the largest rise on the whole way from the reactants to the products, any desorption included, in eV", "methods_and_checks": ["A model of a step in thermal atomic layer etching. Materials and reagents are varied systematically, so this pair needn't be a known or workable etch. A star marks what is bound to the surface. Each gas is the one written molecule, though some would condense or form dimers, as those of Al and Ga do strongly. Plane-wave PAW DFT on slabs in the DFT code, with no zero-point terms. A learned potential proposed the structures, r²SCAN+rVV10 converged them, and any other method is a single point on those. This sort missed our check against the temperatures at which chlorosilanes begin to exchange Cl for F on fluoride powders, which tests only an order. Over 14 cases, the path's highest point over the free reagent in r²SCAN+rVV10 put 16 of 22 like pairs (73%) in the measured order, where the mark was 75% and chance gives 50%. No other reagent or sort of surface was tested. Si(CH₃)₄, which doesn't react, lay above SiCl₄ on 5 of the 5 fluorides that have both values, where the mark was 5 of 6. No single step's measured barrier was found. RPBE has no dispersion term, so can put a state that dispersion binds, as it does a large adsorbed molecule, far too high. The methods' agreement is therefore also counted without it. A search with twice the effort and another seed led DFT to a highest saddle or a product over 0.1 eV lower in 8 of 28 repeated cases (by up to 1.19 eV), and to another sort of outcome in 3. On bare oxides alone, it found a lower one in 4 of 7. "], "members": [{"member": "GaF₃(01-12) at its fivefold site", "note": "F* + TiCl₄ → Cl* + TiFCl₃. Ti goes to a terminal F that isn't bonded to that Ga atom. Once the gas had left, the ligand moved to another atom. In r²SCAN+rVV10 it is the leaving molecule's desorption (with any later settling of the surface), after the exchange, from the most strongly bound state that a separate search found, into which no path was calculated. Along the path alone it's 1.25 eV. No saddle was found on its path.", "r²SCAN+rVV10": 1.72, "HSE06-D3(BJ)": 1.45, "rev-vdW-DF2": 1.23, "RPBE": 0.41, "ωB97M-V": 1.61}, {"member": "GaF₃(01-12) at its sixfold site", "note": "F* + TiCl₄ → Cl* + TiFCl₃. Ti goes to a terminal F of the same Ga atom. The Ti–F bond is already made at the path's start, and its forming may have a barrier. In r²SCAN+rVV10 this path's own products lie 0.5 eV above the saddle. No path was converged up to one of its minima, so a higher saddle may lie there. Its path's highest saddle is another motion's. Only a part of the step has a saddle, so this path may rise further. In r²SCAN+rVV10 it is the leaving molecule's desorption (with any later settling of the surface), after the exchange, from the most strongly bound state that a separate search found, into which no path was calculated. Along the path alone it's 1.41 eV. It runs up to products 0.2 eV above their lowest form. Its own record lists a doubt.", "r²SCAN+rVV10": 1.87, "HSE06-D3(BJ)": 1.6, "rev-vdW-DF2": 1.36, "RPBE": 0.65, "ωB97M-V": 1.75}, {"member": "GaF₃(01-12) with one added GaF₃ unit", "note": "F* + TiCl₄ → Cl* + TiFCl₃. Ti goes to a terminal F of the same Ga atom. The Ti–F bond is already made at the path's start, and its forming may have a barrier. The barrier counts from a state in which one of the gas's ligands is also bonded to another metal atom than the reacting one, and so includes its release from there. No path was converged up to one of its minima, so a higher saddle may lie there. In r²SCAN+rVV10 it is the leaving molecule's desorption (with any later settling of the surface), after the exchange, from the most strongly bound state that was found, into which no path was calculated. Along the path alone it's 1.49 eV. Its own record lists a doubt. ", "r²SCAN+rVV10": 1.74, "HSE06-D3(BJ)": 1.45, "rev-vdW-DF2": 1.24, "RPBE": 0.44, "ωB97M-V": 1.62}, {"member": "amorphous GaF₃", "note": "F* + TiCl₄ → Cl* + TiFCl₃. Ti goes to a terminal F of the same Ga atom. The Ti–F bond is already made at the path's start, and its forming may have a barrier. In r²SCAN+rVV10 this path's own products lie 0.6 eV above the saddle. Its path's highest saddle is another motion's. In r²SCAN+rVV10 it is the leaving molecule's desorption (with any later settling of the surface), after the exchange, from the most strongly bound state that a separate search found, into which no path was calculated. Along the path alone it's 0.87 eV. Its own record lists a doubt.", "r²SCAN+rVV10": 1.78, "HSE06-D3(BJ)": 1.55, "rev-vdW-DF2": 1.32, "RPBE": 0.23, "ωB97M-V": 1.68}], "agreement": {"margin": 0.03, "all methods but RPBE": {"on_each_member's_sign": {"agree": 4, "disagree": 0}, "on_each_pair's_order": {"agree": 5, "disagree": 0, "too_close_to_tell": 1}}, "all methods": {"on_each_member's_sign": {"agree": 4, "disagree": 0}, "on_each_pair's_order": {"agree": 3, "disagree": 2, "too_close_to_tell": 1}}, "HSE06-D3(BJ) against r²SCAN+rVV10": {"on_each_member's_sign": {"agree": 4, "disagree": 0}, "on_each_pair's_order": {"agree": 5, "disagree": 0, "too_close_to_tell": 1}, "mean_difference": -0.265, "mean_absolute_difference_as_percent_of_the_mean_size": 14.9, "mean_absolute_difference_in_changes_between_members_as_percent_of_their_mean_size": 36.7}, "rev-vdW-DF2 against r²SCAN+rVV10": {"on_each_member's_sign": {"agree": 4, "disagree": 0}, "on_each_pair's_order": {"agree": 5, "disagree": 0, "too_close_to_tell": 1}, "mean_difference": -0.49, "mean_absolute_difference_as_percent_of_the_mean_size": 27.6, "mean_absolute_difference_in_changes_between_members_as_percent_of_their_mean_size": 32.7}, "ωB97M-V against r²SCAN+rVV10": {"on_each_member's_sign": {"agree": 4, "disagree": 0}, "on_each_pair's_order": {"agree": 5, "disagree": 0, "too_close_to_tell": 1}, "mean_difference": -0.112, "mean_absolute_difference_as_percent_of_the_mean_size": 6.3, "mean_absolute_difference_in_changes_between_members_as_percent_of_their_mean_size": 14.3}, "RPBE against r²SCAN+rVV10": {"on_each_member's_sign": {"agree": 4, "disagree": 0}, "on_each_pair's_order": {"agree": 3, "disagree": 2, "too_close_to_tell": 1}, "mean_difference": -1.35, "mean_absolute_difference_as_percent_of_the_mean_size": 75.7, "mean_absolute_difference_in_changes_between_members_as_percent_of_their_mean_size": 204.1}}}, {"quantity": "the adsorption energy, in eV", "methods_and_checks": ["A model of a step in thermal atomic layer etching. Materials and reagents are varied systematically, so this pair needn't be a known or workable etch. A star marks what is bound to the surface. Each gas is the one written molecule, though some would condense or form dimers, as those of Al and Ga do strongly. Plane-wave PAW DFT on slabs in the DFT code, with no zero-point terms. A learned potential proposed the structures, r²SCAN+rVV10 converged them, and any other method is a single point on those. This sort missed our check against the temperatures at which chlorosilanes begin to exchange Cl for F on fluoride powders, which tests only an order. Over 14 cases, the path's highest point over the free reagent in r²SCAN+rVV10 put 16 of 22 like pairs (73%) in the measured order, where the mark was 75% and chance gives 50%. No other reagent or sort of surface was tested. Si(CH₃)₄, which doesn't react, lay above SiCl₄ on 5 of the 5 fluorides that have both values, where the mark was 5 of 6. No single step's measured barrier was found. RPBE has no dispersion term, so can put a state that dispersion binds, as it does a large adsorbed molecule, far too high. The methods' agreement is therefore also counted without it. A search with twice the effort and another seed led DFT to a highest saddle or a product over 0.1 eV lower in 8 of 28 repeated cases (by up to 1.19 eV), and to another sort of outcome in 3. On bare oxides alone, it found a lower one in 4 of 7. "], "members": [{"member": "GaF₃(01-12) at its fivefold site", "note": "F* + TiCl₄ → Cl* + TiFCl₃. The gas is bound as an adduct, by its Ti to the surface's F. Once the gas had left, the ligand moved to another atom.", "r²SCAN+rVV10": -1.68, "HSE06-D3(BJ)": -1.44, "rev-vdW-DF2": -1.23, "RPBE": 0.22, "ωB97M-V": -1.57}, {"member": "GaF₃(01-12) at its sixfold site", "note": "F* + TiCl₄ → Cl* + TiFCl₃. The gas is bound as an adduct, by its Ti to the surface's F. Its own record lists a doubt.", "r²SCAN+rVV10": -1.68, "HSE06-D3(BJ)": -1.45, "rev-vdW-DF2": -1.23, "RPBE": 0.22, "ωB97M-V": -1.57}, {"member": "GaF₃(01-12) with one added GaF₃ unit", "note": "F* + TiCl₄ → Cl* + TiFCl₃. The gas is bound as an adduct, by its Ti to the surface's F. Its own record lists a doubt.", "r²SCAN+rVV10": -1.7, "HSE06-D3(BJ)": -1.46, "rev-vdW-DF2": -1.24, "RPBE": 0.24, "ωB97M-V": -1.59}, {"member": "amorphous GaF₃", "note": "F* + TiCl₄ → Cl* + TiFCl₃. The gas is bound as an adduct, by its Ti to the surface's F. A ligand has all but passed to the surface. Its own record lists a doubt.", "r²SCAN+rVV10": -1.44, "HSE06-D3(BJ)": -1.26, "rev-vdW-DF2": -1.05, "RPBE": 0.23, "ωB97M-V": -1.39}], "agreement": {"margin": 0.03, "all methods but RPBE": {"on_each_member's_sign": {"agree": 4, "disagree": 0}, "on_each_pair's_order": {"agree": 3, "disagree": 0, "too_close_to_tell": 3}}, "all methods": {"on_each_member's_sign": {"agree": 0, "disagree": 4}, "on_each_pair's_order": {"agree": 0, "disagree": 0, "too_close_to_tell": 6}}, "HSE06-D3(BJ) against r²SCAN+rVV10": {"on_each_member's_sign": {"agree": 4, "disagree": 0}, "on_each_pair's_order": {"agree": 3, "disagree": 0, "too_close_to_tell": 3}, "mean_difference": 0.222, "mean_absolute_difference_as_percent_of_the_mean_size": 13.7, "mean_absolute_difference_in_changes_between_members_as_percent_of_their_mean_size": 24.4}, "rev-vdW-DF2 against r²SCAN+rVV10": {"on_each_member's_sign": {"agree": 4, "disagree": 0}, "on_each_pair's_order": {"agree": 3, "disagree": 0, "too_close_to_tell": 3}, "mean_difference": 0.437, "mean_absolute_difference_as_percent_of_the_mean_size": 26.9, "mean_absolute_difference_in_changes_between_members_as_percent_of_their_mean_size": 26.9}, "ωB97M-V against r²SCAN+rVV10": {"on_each_member's_sign": {"agree": 4, "disagree": 0}, "on_each_pair's_order": {"agree": 3, "disagree": 0, "too_close_to_tell": 3}, "mean_difference": 0.095, "mean_absolute_difference_as_percent_of_the_mean_size": 5.8, "mean_absolute_difference_in_changes_between_members_as_percent_of_their_mean_size": 23.1}, "RPBE against r²SCAN+rVV10": {"on_each_member's_sign": {"agree": 0, "disagree": 4}, "on_each_pair's_order": {"agree": 0, "disagree": 0, "too_close_to_tell": 6}, "mean_difference": 1.85, "mean_absolute_difference_as_percent_of_the_mean_size": 114.0, "mean_absolute_difference_in_changes_between_members_as_percent_of_their_mean_size": 103.8}}}, {"quantity": "the reaction energy, in eV", "methods_and_checks": ["A model of a step in thermal atomic layer etching. Materials and reagents are varied systematically, so this pair needn't be a known or workable etch. A star marks what is bound to the surface. Each gas is the one written molecule, though some would condense or form dimers, as those of Al and Ga do strongly. Plane-wave PAW DFT on slabs in the DFT code, with no zero-point terms. A learned potential proposed the structures, r²SCAN+rVV10 converged them, and any other method is a single point on those. This sort missed our check against the temperatures at which chlorosilanes begin to exchange Cl for F on fluoride powders, which tests only an order. Over 14 cases, the path's highest point over the free reagent in r²SCAN+rVV10 put 16 of 22 like pairs (73%) in the measured order, where the mark was 75% and chance gives 50%. No other reagent or sort of surface was tested. Si(CH₃)₄, which doesn't react, lay above SiCl₄ on 5 of the 5 fluorides that have both values, where the mark was 5 of 6. No single step's measured barrier was found. RPBE has no dispersion term, so can put a state that dispersion binds, as it does a large adsorbed molecule, far too high. The methods' agreement is therefore also counted without it. A search with twice the effort and another seed led DFT to a highest saddle or a product over 0.1 eV lower in 8 of 28 repeated cases (by up to 1.19 eV), and to another sort of outcome in 3. On bare oxides alone, it found a lower one in 4 of 7. "], "members": [{"member": "GaF₃(01-12) at its fivefold site", "note": "F* + TiCl₄ → Cl* + TiFCl₃. Once the gas had left, the ligand moved to another atom. A first search with the ligand held on the reacting atom put it 0.2 eV higher in r²SCAN+rVV10.", "r²SCAN+rVV10": -0.42, "HSE06-D3(BJ)": -0.46, "rev-vdW-DF2": -0.44, "RPBE": -0.37, "ωB97M-V": -0.5}, {"member": "GaF₃(01-12) at its sixfold site", "note": "F* + TiCl₄ → Cl* + TiFCl₃. The surface after is in the lowest form that was found with the ligand on that atom, and not the path's own. Its own record lists a doubt.", "r²SCAN+rVV10": -0.43, "rev-vdW-DF2": -0.44, "RPBE": -0.37, "HSE06-D3(BJ)": -0.45, "ωB97M-V": -0.5}, {"member": "GaF₃(01-12) with one added GaF₃ unit", "note": "F* + TiCl₄ → Cl* + TiFCl₃. Its own record lists a doubt.", "r²SCAN+rVV10": -0.52, "HSE06-D3(BJ)": -0.56, "rev-vdW-DF2": -0.54, "RPBE": -0.57, "ωB97M-V": -0.6}, {"member": "amorphous GaF₃", "note": "F* + TiCl₄ → Cl* + TiFCl₃. Its own record lists a doubt.", "r²SCAN+rVV10": -0.57, "HSE06-D3(BJ)": -0.6, "rev-vdW-DF2": -0.59, "RPBE": -0.58, "ωB97M-V": -0.64}], "agreement": {"margin": 0.03, "all methods but RPBE": {"on_each_member's_sign": {"agree": 4, "disagree": 0}, "on_each_pair's_order": {"agree": 5, "disagree": 0, "too_close_to_tell": 1}}, "all methods": {"on_each_member's_sign": {"agree": 4, "disagree": 0}, "on_each_pair's_order": {"agree": 4, "disagree": 0, "too_close_to_tell": 2}}, "HSE06-D3(BJ) against r²SCAN+rVV10": {"on_each_member's_sign": {"agree": 4, "disagree": 0}, "on_each_pair's_order": {"agree": 5, "disagree": 0, "too_close_to_tell": 1}, "mean_difference": -0.0325, "mean_absolute_difference_as_percent_of_the_mean_size": 6.7, "mean_absolute_difference_in_changes_between_members_as_percent_of_their_mean_size": 13.0}, "rev-vdW-DF2 against r²SCAN+rVV10": {"on_each_member's_sign": {"agree": 4, "disagree": 0}, "on_each_pair's_order": {"agree": 5, "disagree": 0, "too_close_to_tell": 1}, "mean_difference": -0.0175, "mean_absolute_difference_as_percent_of_the_mean_size": 3.6, "mean_absolute_difference_in_changes_between_members_as_percent_of_their_mean_size": 5.6}, "ωB97M-V against r²SCAN+rVV10": {"on_each_member's_sign": {"agree": 4, "disagree": 0}, "on_each_pair's_order": {"agree": 5, "disagree": 0, "too_close_to_tell": 1}, "mean_difference": -0.075, "mean_absolute_difference_as_percent_of_the_mean_size": 15.5, "mean_absolute_difference_in_changes_between_members_as_percent_of_their_mean_size": 7.4}, "RPBE against r²SCAN+rVV10": {"on_each_member's_sign": {"agree": 4, "disagree": 0}, "on_each_pair's_order": {"agree": 4, "disagree": 0, "too_close_to_tell": 2}, "mean_difference": 0.0125, "mean_absolute_difference_as_percent_of_the_mean_size": 8.8, "mean_absolute_difference_in_changes_between_members_as_percent_of_their_mean_size": 72.2}}}]}